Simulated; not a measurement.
{"formula": "MoGe2", "space_group": "Pnma", "property": "vacancy", "of": {"defect": "Mo vacancy", "charge": 0}, "method": {"name": "r²SCAN supercell, relaxed in a fixed cell", "program": "dft", "known_error": "In 25 pure metals the vacancy's energy was 0.3 eV from the measured one on average and up to 1.1 eV off; no alloy or metallic compound was checked, and of magnetic compounds only two oxides, whose O vacancies were 0.3 and 0.9 eV too high."}, "notes": ["It is in a supercell of 48 atoms that repeats every 9.4 Å.", "In the compound the chemical potential of Mo is at most its element's, and wherever it is lower, the vacancy costs less by as much."], "structure": {"cell": {"a": 6.349, "b": 3.462, "c": 8.575}, "sites": [["Mo", "4c", 0.2498, 0.25, 0.1711], ["Ge", "4c", 0.0632, 0.25, 0.8685], ["Ge", "4c", 0.1352, 0.25, 0.4597]], "relaxed_in": "r²SCAN", "starting_structure": "a measured one from the Crystallography Open Database"}, "values": {"formation_energy_with_its_atom_put_in_its_element_eV": 2.79, "the_same_with_no_atom_moved_eV": 3.11, "element_as": "bcc Mo (space group Im-3m)", "change_of_net_moment_muB": 0.0}, "ground_state": {"method": "r²SCAN", "program": "dft", "energy_above_hull_meV_per_atom": 0, "magnetic_order": "none"}, "notes_on_the_results": {"notes": ["Relaxing moves the nearest atoms: 9 Ge by between 0.14 Å inwards and 0.22 Å outwards.", "A learned potential (PET-OMat) gave DFT its first guess, and found no other low minimum by pushing the atoms around this vacancy."]}, "run_times": {"this_property": ["The learned potential PET-OMat, relaxations of a supercell with a vacancy (47 atoms, 1 defect position): 20 s on 16 vCPUs (Intel Xeon).", "r²SCAN relaxation in a fixed cell, 2 runs (3×3×3 k-mesh): 51 s (47 atoms, 6 steps) and 64 s (48 atoms, 5 steps) on 16 vCPUs (AMD EPYC).", "r²SCAN single point, 5 runs: from 14 s (12 atoms, 864 k-points) to 2.6 min (47 atoms, 6×6×6 k-mesh) on 16 vCPUs (AMD EPYC), summing to 5.7 min.", "r²SCAN single point (12 atoms, 108 k-points): 9 s on 4 vCPUs (AMD EPYC).", "Together these used 2.1 vCPU-hours.", "Its runs, timed or not, include those on the perfect crystal, but not any shared ones behind its element's energy."]}}